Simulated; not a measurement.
{"formula": "SrHAsO4·H2O", "space_group": "Pbca", "property": "effective masses", "method": {"name": "r²SCAN without spin–orbit coupling or phonons, as the bare bands' conductivity masses, averaged over each edge's carriers at 300 K", "program": "The DFT code and BoltzTraP2 26.3.1", "known_error": "We have no test on bands as narrow as its holes', whose masses depend strongly on the functional, and whose real carriers often hop as small polarons, while in our tests the electrons' masses of 12 semiconductors were 8% off HSE06's."}, "notes": ["A carrier's mass is the harmonic mean over directions.", "The distance to the next band is the least at one k-point, among the states within 0.1 eV of the edge.", "A density-of-states mass gives the effective density of states at 300 K, and can lie under the conductivity mass where a band isn't parabolic.", "Values are capped at 50 mₑ. A heavier mass is only rough, and the interpolation's noise can make it far too light.", "Coordinates of k are in the reciprocal axes of the conventional cell.", "The remaining notes are on the crystal's structure and ground state.", "The gap in r²SCAN is typically 20 to 30% too narrow, by our tests."], "values": {"electron_mass_mₑ": 0.5, "electron_masses_by_direction_mₑ": {"along b": 0.49, "along c": 0.5, "along a": 0.5}, "electron_density_of_states_mass_mₑ": 0.49, "effective_density_of_conduction_states_at_300_K_per_cm3": 8.6e+18, "conduction_bottom_at": "Γ", "distance_to_the_next_conduction_band_eV": 0.61, "hole_mass_mₑ": 41, "hole_masses_by_direction_mₑ": {"along c": 30, "along a": 41, "along b": "over 50"}, "hole_density_of_states_mass_mₑ": 25, "effective_density_of_valence_states_at_300_K_per_cm3": 3.2e+21, "valence_top_at": "near k = (0, 0.21, 0)", "distance_to_the_next_valence_band_eV": 0.0}, "structure": {"cell": {"a": 7.465, "b": 8.442, "c": 14.212}, "sites": [["Sr", "8c", 0.1356, 0.1779, 0.0832], ["H", "8c", 0.055, 0.6681, 0.6223], ["H", "8c", 0.1025, 0.6021, 0.7222], ["H", "8c", 0.2271, 0.7523, 0.3052], ["As", "8c", 0.1443, 0.0532, 0.3872], ["O", "8c", 0.0136, 0.6591, 0.0566], ["O", "8c", 0.0749, 0.6198, 0.8421], ["O", "8c", 0.1386, 0.5982, 0.6556], ["O", "8c", 0.1716, 0.5417, 0.4535], ["O", "8c", 0.1975, 0.1612, 0.2847]], "relaxed_in": "r²SCAN", "starting_structure": "a measured one from the Crystallography Open Database"}, "ground_state": {"method": "r²SCAN", "program": "dft", "energy_above_hull_meV_per_atom": 0, "magnetic_order": "none"}, "notes_on_the_results": {"notes": ["The valence band comes within 0.02 eV of its top at Γ too.", "Holes, whose edge lies at a point near k = (0, 0.21, 0): 30.2 mₑ along c, 40.8 along a and 68 along b, with a harmonic mean of 41.4. Their band comes within 0.02 eV of that edge at Γ, where the gap counts as direct. Their density-of-states mass, with all bands and valleys, is 25.3 mₑ. At the edge's own wavevector, the next band lies 0.04 eV lower. Among the states within 0.1 eV of the edge, that vertical distance falls to zero.", "The interpolation failed our checks on a uniform k-mesh of 72 points, so these masses are from one of 180, with any finer points near the band edges."]}, "run_times": {"this_property": ["r²SCAN single point with band energies, 12 runs (80 atoms, 12 k-points): from 37 s (bands at 20 k-points) to 9.2 min (bands at 320 k-points) on 16 vCPUs, summing to 29 min.", "BoltzTraP2, band interpolation and Boltzmann transport, 2 runs (80 atoms, 19 bands): 11 s (215 irreducible k-points) and 23 s (665 irreducible k-points) on 4 vCPUs.", "Together these used 7.7 vCPU-hours."]}}